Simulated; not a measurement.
{"material": "ZrO2 with uncompensated vacancies on 3.12% of the O sites, as a (111) film at +2% biaxial strain", "series": ["ZrO2 with n uncompensated anion vacancies, in a cell of 32 formula units, as a (111) film at +2% strain: the number n changes", "Fluorite oxides with 2 uncompensated anion vacancies, in a cell of 32 formula units, as a (111) film at +2% strain: the host changes", "ZrO2 with 2 uncompensated anion vacancies, in a cell of 32 formula units, as a (111) film: the strain changes"], "method": "Plane-wave PAW DFT in our DFT code, with static nuclei, in a neutral periodic cell of 32 formula units, Zr32O62. Structures were searched with the learned potential PET-MAD, which also proposed the steps, and relaxed on r²SCAN+rVV10's forces at the k-point (¼, ¼, ¼). Values in r²SCAN, PBEsol and LDA are each relaxed again in that functional, on its own lattice, and HSE06's are single points on the r²SCAN+rVV10 structures. Energies, gaps and charges are taken on four k-points that include Γ, after a search for lower electronic states, which also tries spin in the main method, and in the others if the gap is narrow. A gap is between the last filled and the first empty level there, a defect's included. The smooth cutoff is centred at 570 eV, or 510 eV in HSE06. The film is a bulk cell with no surfaces, whose plane is held at this strain from the same composition's stress-free polar phase (positive is tensile). It can stretch and shear out of that plane. The polar phase's long axis is a, its polar and spacer layers alternate along b, and its polar axis is c. Space groups are those of the pure oxides. Each phase was tested for a plateau by relaxing its atoms further, towards 0.001 eV/Å, and then its cell if they moved, and any fall of over 0.5 meV per formula unit was kept. Coordinations are Hoppe's effective ones, with their weighted bond lengths. Uncompensated vacancies were put in one at a time, and r²SCAN+rVV10 tried each on every distinct site of each stress-free phase. The search for the tetragonal phase leans against forms in which Hf and Zr lose their eighth bond, and of two searches for a sevenfold phase, one that keeps it whole is preferred to one that half collapses. Each rival phase is clamped to the same plane, in the lowest of the orientations that fit it best. The polar phase has the film's named orientation, and is listed again in its own lowest one, which is the fair match for its rivals. Lattices are in the first one's axes. The orientations that are tried follow the pure phase's shape and symmetry, so with dopants or vacancies an untried one can lie lower. The other methods keep the main one's orientations, which needn't be their lowest, as the functionals differ in how far they favour a denser one. A phase that wasn't found may last in an orientation that fits less well. Two cells' levels are lined up by the mean electrostatic potential at their O atoms. There is no vibrational, surface or interface energy.", "known_errors": ["The checks against measurements give mean differences, for r²SCAN+rVV10 unless another method is named. Our marks were set beforehand. A value's is in brackets, and changes between compositions or stresses have to be within 50% of their size, with 80% going the right way.", "The polar phase's lattice constants, against measured ones of HfO2 with Ce, Y or Zr and of ZrO2: 0.6% off on 16 values (mark 1%). This met our marks.", "The HSE06 gap, against a film of Hf0.5Zr0.5O2: 6% too high on 1 value (mark 10%). This met our marks.", "The tetragonal phase's energy over the monoclinic's at 0 K, against the heats of that change in hot HfO2 and ZrO2: 28% too high on 2 values (mark 30%); the change is 98% off. This missed our marks.", "Whether the dopants with which one lab found a high remanent polarisation (Y, La, Sr, Ba, Nd, Sm and Er) favour polar over monoclinic HfO2, at 6.25%, more than those with a low one (Al, Ga, In, Mg, Co and Ni): 42 of 42 pairs go the right way. This met our marks. The order within either group wasn't tested.", "Which way HfO2's phases move with more Y, Sr, Ba, Mg or Ce, against experiment: 5 of 6 go the right way. This met our marks. The wrong one is Mg's.", "Other dopants weren't checked, nor the effects of vacancies or strain.", "VASP's r²SCAN+rVV10 differs by 6% on 23 energies (of 36 meV per formula unit on average).", "In undoped crystals, on 33 energies (of 47 meV per formula unit on average), the differences from the RPA are 6% for r²SCAN+rVV10, 33% for r²SCAN, 13% for PBEsol, 35% for LDA and 50% for HSE06.", "A doped cell's stress-free phases are searched twice, the second time harder. So a lower form may remain.", "Another quasi-random arrangement of the dopants changed 84 energies between phases by 24% on average, and 28 meV per formula unit at most."], "doubts": ["Some of these results are doubtful; see the notes after them."], "energy_over_the_polar_phase_meV_per_formula_unit": {"monoclinic (P2₁/c)": {"r²SCAN+rVV10": -7.5, "r²SCAN": -9.5, "PBEsol": -14.1, "LDA": -9.8, "HSE06": -10.0, "methods_agree_on_the_sign": "yes"}, "antipolar orthorhombic (Pbca)": {"r²SCAN+rVV10": -3.6, "r²SCAN": 1.0, "PBEsol": -2.8, "LDA": -5.5, "HSE06": 4.2, "methods_agree_on_the_sign": "no"}, "tetragonal (P4₂/nmc)": {"r²SCAN+rVV10": 13.5, "r²SCAN": 14.8, "PBEsol": 13.8, "LDA": 5.0, "HSE06": 17.4, "methods_agree_on_the_sign": "yes"}, "best-oriented polar": {"r²SCAN+rVV10": 0.0, "r²SCAN": 0.2, "PBEsol": 0.0, "LDA": -0.2, "HSE06": 0.1, "methods_agree_on_the_sign": "too close to tell"}}, "lowest_of_these": {"r²SCAN+rVV10": "monoclinic", "r²SCAN": "monoclinic", "PBEsol": "monoclinic", "LDA": "monoclinic", "HSE06": "monoclinic"}, "changes": {"from": "ZrO2 with uncompensated vacancies on 3.12% of the O sites, as a (111) film at 0% biaxial strain", "the monoclinic (P2₁/c) phase's energy over that of the polar phase in the film's named orientation, in meV per formula unit": {"methods_agree_on_the_sign": "yes among these, but there is no value in LDA", "note": "In the other case a cell that this rests on has partly collapsed towards another phase or variant. Its record lists a further doubt on this."}, "the antipolar orthorhombic (Pbca) phase's energy over that of the polar phase in the film's named orientation, in meV per formula unit": {"r²SCAN+rVV10": 11.8, "r²SCAN": 12.8, "PBEsol": 10.6, "LDA": 9.8, "HSE06": 13.4, "methods_agree_on_the_sign": "yes"}, "the tetragonal (P4₂/nmc) phase's energy over that of the polar phase in the film's named orientation, in meV per formula unit": {"r²SCAN+rVV10": -6.3, "r²SCAN": -8.4, "PBEsol": -7.5, "LDA": -1.0, "HSE06": -6.8, "methods_agree_on_the_sign": "too close to tell"}, "the best-oriented polar phase's energy over that of the polar phase in the film's named orientation, in meV per formula unit": {"r²SCAN+rVV10": 0.0, "r²SCAN": 0.2, "PBEsol": 0.0, "LDA": -0.3, "HSE06": 0.1, "methods_agree_on_the_sign": "too close to tell"}, "the polar phase's gap, in eV": {"r²SCAN+rVV10": -0.08, "r²SCAN": -0.06, "PBEsol": -0.07, "LDA": -0.08, "HSE06": -0.09, "methods_agree_on_the_sign": "yes"}, "the polar phase's last filled and first empty levels, in eV": {"HSE06": [0.04, -0.05]}}, "phases": {"polar orthorhombic (Pca2₁)": {"search": "PET-MAD relaxed 1 start, of which 1 kept this phase, and r²SCAN+rVV10 refined 2.", "r²SCAN+rVV10": {"a_b_c_A": [5.314, 5.103, 5.099], "angles_deg": [91.4, 91.4, 91.3], "volume_per_cation_site_A3": 34.54, "by_element": {"Zr": {"coordination": 6.4, "bond_A": 2.152, "bader_charge_e": 2.62}, "O": {"coordination": 3.4, "bond_A": 2.152, "bader_charge_e": -1.35}}, "mean_anion_shifts_from_fluorite_A": {"tetragonal_along_a": 0.376, "polar_along_c": 0.282, "antipolar_along_c": 0.278}, "mean_stress_in_the_plane_GPa": 6.1, "rms_shift_from_the_pure_phase_A": 0.05}, "r²SCAN": {"a_b_c_A": [5.329, 5.114, 5.114], "angles_deg": [91.5, 91.4, 91.3]}, "PBEsol": {"a_b_c_A": [5.298, 5.091, 5.085], "angles_deg": [91.5, 91.4, 91.4]}, "LDA": {"a_b_c_A": [5.254, 5.057, 5.044], "angles_deg": [91.4, 91.4, 91.4]}, "gap_eV": {"r²SCAN+rVV10": 1.52, "r²SCAN": 1.52, "PBEsol": 1.21, "LDA": 1.17, "HSE06": 2.13}, "lowest_sites_found": [{"what": "anion vacancy", "bonded_sites": ["Zr", "Zr", "Zr", "Zr"], "nearest_vacancy_A": 3.5}, {"what": "anion vacancy", "bonded_sites": ["Zr", "Zr", "Zr", "Zr"], "nearest_vacancy_A": 3.5}]}, "monoclinic (P2₁/c)": {"search": "PET-MAD relaxed 4 starts, of which 4 kept this phase, and r²SCAN+rVV10 refined 4.", "r²SCAN+rVV10": {"a_b_c_A": [5.123, 5.341, 4.966], "angles_deg": [90.2, 95.3, 90.8], "volume_per_cation_site_A3": 33.82, "by_element": {"Zr": {"coordination": 6.5, "bond_A": 2.139, "bader_charge_e": 2.6}, "O": {"coordination": 3.4, "bond_A": 2.136, "bader_charge_e": -1.34}}, "mean_stress_in_the_plane_GPa": -1.7}, "r²SCAN": {"a_b_c_A": [5.142, 5.35, 4.978], "angles_deg": [90.2, 95.2, 90.8]}, "PBEsol": {"a_b_c_A": [5.109, 5.332, 4.949], "angles_deg": [90.2, 95.3, 90.8]}, "LDA": {"a_b_c_A": [5.063, 5.298, 4.911], "angles_deg": [90.1, 95.3, 90.8]}, "gap_eV": {"r²SCAN+rVV10": 1.11, "r²SCAN": 1.09, "PBEsol": 0.79, "LDA": 0.76, "HSE06": 1.65}, "last_filled_and_first_empty_levels'_shifts_from_the_polar_phase_eV": {"HSE06": [0.48, 0.0]}, "lowest_sites_found": [{"what": "anion vacancy", "bonded_sites": ["Zr", "Zr", "Zr", "Zr"], "nearest_vacancy_A": 4.2}, {"what": "anion vacancy", "bonded_sites": ["Zr", "Zr", "Zr"], "nearest_vacancy_A": 4.2}]}, "antipolar orthorhombic (Pbca)": {"search": "PET-MAD relaxed 6 starts, of which 6 kept this phase, and r²SCAN+rVV10 refined 5.", "r²SCAN+rVV10": {"a_b_c_A": [5.307, 5.088, 5.104], "angles_deg": [91.6, 91.4, 91.6], "volume_per_cation_site_A3": 34.42, "by_element": {"Zr": {"coordination": 6.5, "bond_A": 2.161, "bader_charge_e": 2.61}, "O": {"coordination": 3.4, "bond_A": 2.16, "bader_charge_e": -1.35}}, "mean_stress_in_the_plane_GPa": 7.8}, "r²SCAN": {"a_b_c_A": [5.318, 5.101, 5.119], "angles_deg": [91.5, 91.5, 91.6]}, "PBEsol": {"a_b_c_A": [5.294, 5.077, 5.089], "angles_deg": [91.6, 91.4, 91.6]}, "LDA": {"a_b_c_A": [5.254, 5.042, 5.047], "angles_deg": [91.6, 91.4, 91.5]}, "gap_eV": {"r²SCAN+rVV10": 1.31, "r²SCAN": 1.3, "PBEsol": 0.97, "LDA": 0.92, "HSE06": 1.9}, "last_filled_and_first_empty_levels'_shifts_from_the_polar_phase_eV": {"HSE06": [0.1, -0.14]}, "lowest_sites_found": [{"what": "anion vacancy", "bonded_sites": ["Zr", "Zr", "Zr", "Zr"], "nearest_vacancy_A": 5.6}, {"what": "anion vacancy", "bonded_sites": ["Zr", "Zr", "Zr", "Zr"], "nearest_vacancy_A": 5.6}]}, "tetragonal (P4₂/nmc)": {"search": "PET-MAD relaxed 3 starts, of which 3 kept this phase, and r²SCAN+rVV10 refined 3.", "r²SCAN+rVV10": {"a_b_c_A": [5.238, 5.109, 5.11], "angles_deg": [91.2, 92.1, 92.1], "volume_per_cation_site_A3": 34.13, "by_element": {"Zr": {"coordination": 6.2, "bond_A": 2.15, "bader_charge_e": 2.62}, "O": {"coordination": 3.2, "bond_A": 2.149, "bader_charge_e": -1.35}}, "mean_stress_in_the_plane_GPa": 4.3, "rms_shift_from_the_pure_phase_A": 0.07, "share_of_Hf_and_Zr_with_eight_bonds_of_those_that_vacancies_allow": 1}, "r²SCAN": {"a_b_c_A": [5.266, 5.125, 5.118], "angles_deg": [91.3, 92.1, 91.9]}, "PBEsol": {"a_b_c_A": [5.215, 5.101, 5.1], "angles_deg": [91.2, 92.2, 92.2]}, "LDA": {"a_b_c_A": [5.16, 5.062, 5.061], "angles_deg": [91.2, 92.3, 92.4]}, "gap_eV": {"r²SCAN+rVV10": 1.32, "r²SCAN": 1.37, "PBEsol": 1.02, "LDA": 0.87, "HSE06": 1.91}, "last_filled_and_first_empty_levels'_shifts_from_the_polar_phase_eV": {"HSE06": [0.39, 0.17]}, "lowest_sites_found": [{"what": "anion vacancy", "bonded_sites": ["Zr", "Zr", "Zr", "Zr"], "nearest_vacancy_A": 4.5}, {"what": "anion vacancy", "bonded_sites": ["Zr", "Zr", "Zr", "Zr"], "nearest_vacancy_A": 4.5}]}, "best-oriented polar": {"search": "PET-MAD relaxed 5 starts, of which 5 kept this phase, and r²SCAN+rVV10 refined 3.", "r²SCAN+rVV10": {"a_b_c_A": [5.314, 5.099, 5.103], "angles_deg": [91.4, 91.3, 91.4], "volume_per_cation_site_A3": 34.54, "by_element": {"Zr": {"coordination": 6.4, "bond_A": 2.152, "bader_charge_e": 2.62}, "O": {"coordination": 3.4, "bond_A": 2.152, "bader_charge_e": -1.35}}, "mean_stress_in_the_plane_GPa": 6.1}, "r²SCAN": {"a_b_c_A": [5.329, 5.112, 5.116], "angles_deg": [91.4, 91.4, 91.3]}, "PBEsol": {"a_b_c_A": [5.298, 5.086, 5.09], "angles_deg": [91.5, 91.3, 91.4]}, "LDA": {"a_b_c_A": [5.254, 5.047, 5.054], "angles_deg": [91.4, 91.3, 91.5]}, "gap_eV": {"r²SCAN+rVV10": 1.52, "r²SCAN": 1.51, "PBEsol": 1.21, "LDA": 1.16, "HSE06": 2.13}, "last_filled_and_first_empty_levels'_shifts_from_the_polar_phase_eV": {"HSE06": [0.0, 0.0]}}, "non-polar orthorhombic (Pbcn)": {"not_found": "It wasn't found without stress, so it wasn't tried as a film."}}, "r²SCAN+rVV10_structure_of_the_polar_phase": {"cell_A": [[10.627, -0.125, -0.133], [-0.121, 10.204, -0.133], [-0.121, -0.125, 10.198]], "fractional_positions": {"Zr": "0.0178 0.0087 0.0031; 0.0174 0.0101 0.4971; 0.9811 0.2478 0.2562; 0.9856 0.2412 0.7520; 0.0149 0.5099 0.9985; 0.0159 0.5121 0.5007; 0.9862 0.7438 0.2507; 0.9864 0.7430 0.7534; 0.2396 0.0104 0.2450; 0.2334 0.0043 0.7479; 0.2652 0.2419 0.9979; 0.2627 0.2417 0.4952; 0.2332 0.5059 0.2486; 0.2340 0.5043 0.7488; 0.2650 0.7414 0.9989; 0.2643 0.7435 0.4988; 0.5169 0.0091 0.0000; 0.5167 0.0057 0.5019; 0.4851 0.2435 0.2544; 0.4841 0.2410 0.7494; 0.5153 0.5087 0.9991; 0.5146 0.5093 0.4995; 0.4841 0.7408 0.2500; 0.4857 0.7405 0.7527; 0.7331 0.0045 0.2506; 0.7354 0.0061 0.7501; 0.7656 0.2421 0.9992; 0.7628 0.2420 0.5016; 0.7324 0.5079 0.2490; 0.7344 0.5053 0.7499; 0.7653 0.7420 0.9992; 0.7655 0.7413 0.5007", "O": "0.1179 0.1425 0.3663; 0.1359 0.1421 0.6265; 0.1147 0.1433 0.8836; 0.0663 0.4042 0.1729; 0.1795 0.4094 0.4266; 0.0657 0.4066 0.6765; 0.1821 0.4070 0.9276; 0.1364 0.6419 0.1257; 0.1140 0.6435 0.3746; 0.1382 0.6420 0.6259; 0.1142 0.6392 0.8747; 0.0677 0.9111 0.1799; 0.1841 0.9109 0.4332; 0.0650 0.9073 0.6759; 0.1812 0.9033 0.9230; 0.3856 0.1039 0.1324; 0.3853 0.1070 0.6168; 0.3651 0.1039 0.8748; 0.3119 0.3368 0.1811; 0.4298 0.3369 0.4305; 0.3183 0.3401 0.6819; 0.4330 0.3380 0.9305; 0.3853 0.6043 0.1244; 0.3644 0.6053 0.3754; 0.3871 0.6069 0.6247; 0.3649 0.6056 0.8753; 0.3176 0.8388 0.1782; 0.4300 0.8418 0.4252; 0.3186 0.8417 0.6791; 0.4322 0.8399 0.9293; 0.6402 0.1402 0.1264; 0.6072 0.1370 0.3758; 0.6377 0.1405 0.6271; 0.6142 0.1410 0.8755; 0.5630 0.4099 0.1770; 0.6791 0.4044 0.4257; 0.5667 0.4049 0.6756; 0.6820 0.4070 0.9282; 0.6370 0.6428 0.1255; 0.6135 0.6406 0.3755; 0.6379 0.6394 0.6255; 0.6148 0.6404 0.8748; 0.5669 0.9052 0.1758; 0.6831 0.9054 0.4276; 0.5666 0.9051 0.6781; 0.6821 0.9074 0.9285; 0.8946 0.1125 0.1251; 0.8621 0.1084 0.3762; 0.8868 0.1060 0.6248; 0.8647 0.1063 0.8759; 0.8151 0.3433 0.1794; 0.9294 0.3423 0.4325; 0.8173 0.3401 0.6797; 0.9301 0.3420 0.9266; 0.8863 0.6077 0.1252; 0.8641 0.6070 0.3761; 0.8872 0.6074 0.6260; 0.8643 0.6061 0.8758; 0.8190 0.8435 0.1782; 0.9316 0.8420 0.4283; 0.8172 0.8402 0.6809; 0.9329 0.8382 0.9309"}}, "notes_on_the_results": {"doubts": ["Of the Hf and Zr that could have eight bonds in the tetragonal cell, fewer keep them in PBEsol (42%) than in r²SCAN+rVV10 (100%). So that cell has distorted there, and part of the difference between the functionals is one of structure."]}, "run_times": ["one phase's search with PET-MAD, and its r²SCAN+rVV10 relaxations in our DFT code, 5 runs (96 atoms): 53 to 155 s each on 4 vCPUs (AMD EPYC).", "r²SCAN+rVV10 single points in our DFT code with a vacancy on each distinct site, and relaxations with steps from PET-MAD, 8 runs (94 to 95 atoms): 290 to 2,438 s each on 4 vCPUs (AMD EPYC).", "tighter r²SCAN+rVV10 relaxations of the phases in our DFT code, 6 runs (94 atoms): 51 to 255 s each on 8 vCPUs (AMD EPYC, Intel Xeon).", "one phase's r²SCAN+rVV10 relaxations in our DFT code as a clamped film, with starts and steps from PET-MAD, 5 runs (94 atoms): 499 to 671 s each on 8 vCPUs (AMD EPYC, Intel Xeon).", "r²SCAN+rVV10 single points in our DFT code, with a search for lower electronic states and Bader charges (94 atoms): 3,238 s on 8 vCPUs (AMD EPYC).", "the phases, bands and saddle relaxed again in r²SCAN, in our DFT code, with steps from PET-MAD (94 atoms): 5,748 s on 8 vCPUs (AMD EPYC).", "tighter r²SCAN relaxations of the phases in our DFT code (94 atoms): 426 s on 8 vCPUs (AMD EPYC).", "r²SCAN single points in our DFT code, with a search for lower electronic states (94 atoms): 640 s on 8 vCPUs (AMD EPYC 9755).", "the phases, bands and saddle relaxed again in PBEsol, in our DFT code, with steps from PET-MAD (94 atoms): 6,968 s on 8 vCPUs (Intel Xeon).", "tighter PBEsol relaxations of the phases in our DFT code (94 atoms): 577 s on 8 vCPUs (Intel Xeon).", "PBEsol single points in our DFT code, with a search for lower electronic states (94 atoms): 431 s on 8 vCPUs (Intel Xeon).", "the phases, bands and saddle relaxed again in LDA, in our DFT code, with steps from PET-MAD (94 atoms): 4,199 s on 8 vCPUs (AMD EPYC).", "tighter LDA relaxations of the phases in our DFT code (94 atoms): 194 s on 8 vCPUs (AMD EPYC).", "LDA single points in our DFT code, with a search for lower electronic states (94 atoms): 245 s on 8 vCPUs (Intel Xeon).", "HSE06 single points in our DFT code, with a search for lower electronic states (94 atoms): 223 s on one H100."]}